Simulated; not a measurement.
{"formula": "ZnFe2O4", "space_group": "Fd-3m", "property": "pair of antisites", "of": {"defect": "Fe and Zn on each other's sites", "charge": 0}, "method": {"name": "r²SCAN+U (U = 2.5 eV on Fe) supercell, relaxed in a fixed cell", "program": "dft", "known_error": "It wasn't checked against measurement; in our tests larger cells changed it by up to 0.52 eV, and may change it by more where the two atoms aren't neighbours or leave their sites."}, "notes": ["Two nearby atoms of unlike elements, from among Fe and Zn, were exchanged in an antiferromagnetic supercell of 112 atoms that repeats every 11.9 Å, and all atoms were relaxed in the fixed cell.", "Only the neutral defect was calculated, though in a crystal with a gap a charged one may cost less.", "The remaining notes are on the crystal's structure and ground state.", "In our tests on oxides, the gap in r²SCAN with a U missed measured ones by 0.5 eV on average, and was about as often too wide as too narrow.", "r²SCAN+U can choose the wrong magnetic order, or give one to a crystal that really has none."], "caution": "Some of these results are doubtful; see the notes after them.", "structure": {"origin_choice": 2, "cell": {"a": 8.449}, "sites": [["Zn", "8a", 0.125, 0.125, 0.125], ["Fe", "16d", 0.5, 0.5, 0.5], ["O", "32e", 0.26, 0.26, 0.26]], "relaxed_in": "r²SCAN+U (U = 2.5 eV on Fe)", "starting_structure": "a measured one from the Crystallography Open Database"}, "values": {"energy_to_exchange_two_nearby_atoms_eV": 0.46}, "ground_state": {"method": "r²SCAN+U", "program": "dft", "energy_above_hull_meV_per_atom": 0, "magnetic_order": "antiferromagnetic"}, "notes_on_the_results": {"notes": ["The cheapest pair is Fe–Zn (3.50 Å), whose exchange takes 0.46 eV.", "The mean distance to the atoms that were nearest to each site goes from 2.03 to 2.10 Å with Zn on Fe's site (6 O) and from 1.98 to 1.91 Å with Fe on Zn's site (4 O).", "The exchanged atoms' moments: Fe +3.8 μB, against −4.0 on its own site. Each is counted in a sphere whose size follows the atom's shortest bond, so part of a change can come from that. It has a net moment of 10.00 μB. The crystal's gap in r²SCAN+U is 1.89 eV, and the swap leaves no level deep in it, and no free electrons or holes.", "With a U, electrons can settle in several states. Those beside the swap weren't fully searched, and no start moved an electron between atoms, so a lower state may have been missed.", "A learned potential (PET-OMat) gave DFT its first guesses, and found no other low minimum by pushing the atoms around this pair, leaving aside any in which it goes back. Also relaxed: another Fe–Zn (3.50 Å), 0.09 eV higher."]}, "run_times": {"this_property": ["The learned potential PET-OMat, relaxations of a supercell with an antisite pair (112 atoms, 2 defect positions): 61 s on 16 vCPUs (AMD EPYC).", "r²SCAN+U relaxation in a fixed cell, 4 runs (112 atoms, 2×2×2 k-mesh, spin-polarised): from 99 s (4 steps) to 2.2 min (5 steps) on 16 vCPUs (AMD EPYC), summing to 7.9 min.", "r²SCAN+U single point, 4 runs (112 atoms, spin-polarised): from 89 s (2×2×2 k-mesh) to 3.0 min (16 k-points) on 16 vCPUs (AMD EPYC), summing to 9.4 min.", "r²SCAN+U single point, 2 runs (28 atoms, spin-polarised): 15 s (32 k-points) and 22 s (64 k-points) on 4 vCPUs (AMD EPYC).", "Together these used 4.9 vCPU-hours.", "Its runs, timed or not, include those on the perfect crystal."]}}